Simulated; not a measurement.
{"formula": "Sr4GaON3", "space_group": "Pbca", "property": "relaxed structure and formation energy", "method": {"name": "r²SCAN", "program": "dft", "known_error": "On compounds other than oxides and halides in our tests, it missed measured formation enthalpies by 0.06 eV per atom and volumes by 1.6% on average. Its competing phases and elements may have used any of our builds. Put on one zero, their energies agreed within 0.13 meV per atom in nine of ten, but about one magnetic run in fifty ended in another state."}, "notes": ["The hull is built from a list of measured and predicted phases of these elements, in the same method. Most of those were relaxed by a learned potential and then loosely by DFT, which in a few left the potential's cell as it was.", "A label such as Sr1 counts that element's sites, in the structure's order.", "Our list of phases has no other structure of this formula, so none was compared.", "The gap in r²SCAN is typically 20 to 30% too narrow, by our tests."], "structure": {"cell": {"a": 7.317, "b": 23.614, "c": 7.379}, "sites": [["Sr", "8c", 0.0439, 0.063, 0.1424], ["Sr", "8c", 0.0302, 0.7563, 0.7407], ["Sr", "8c", 0.1161, 0.5579, 0.8496], ["Sr", "8c", 0.2171, 0.1444, 0.5147], ["Ga", "8c", 0.2243, 0.1709, -0.0076], ["O", "8c", 0.254, 0.0259, 0.5263], ["N", "8c", 0.0702, 0.1253, 0.8468], ["N", "8c", 0.1225, 0.6277, 0.1491], ["N", "8c", 0.2217, 0.2497, 0.4987]], "relaxed_in": "r²SCAN", "before_relaxation": {"source": "a measured one from the Crystallography Open Database", "space_group": "Pbca", "cell": {"a": 7.4, "b": 24.338, "c": 7.404}, "sites": [["Sr", "8c", 0.0374, 0.0624, 0.1567], ["Sr", "8c", 0.0404, 0.743, 0.7401], ["Sr", "8c", 0.1395, 0.5694, 0.8308], ["Sr", "8c", 0.2066, 0.1481, 0.4818], ["Ga", "8c", 0.2081, 0.1728, 0.0098], ["O", "8c", 0.2449, 0.0282, 0.4931], ["N", "8c", 0.0607, 0.1306, 0.8477], ["N", "8c", 0.1355, 0.6289, 0.1531], ["N", "8c", 0.2069, 0.2499, 0.5037]]}}, "values": {"formation_energy_eV_per_atom": -1.222, "energy_above_hull_meV_per_atom": 65, "cohesive_energy_eV_per_atom": 4.25, "band_gap_eV": 1.7, "gap_is_direct": true, "least_direct_gap_eV": 1.7, "density_g_per_cm3": 4.98, "volume_Å3_per_atom": 17.71, "magnetic_order": "none", "dimensions_of_bonding": 3, "is_polar": false, "nearest_neighbours_Å": {"Ga–N": 1.87, "Sr–N": 2.49, "Sr–O": 2.58}, "neighbours": {"Sr1": "3 N (1 at 2.49, 1 at 2.64 and 1 at 2.88 Å), 3 O (1 at 2.61, 1 at 2.71 and 1 at 3.34 Å), 1 Ga at 3.08 Å and 3 Sr (2 at 3.28 and 1 at 3.30 Å) [1 more O at 3.89 Å]", "Sr2": "6 N at 2.55 to 3.24 Å and 4 Ga at 3.09 to 3.28 Å", "Sr3": "3 N (1 at 2.55, 1 at 2.76 and 1 at 2.79 Å) and 3 O (1 at 2.58, 1 at 2.68 and 1 at 2.96 Å)", "Sr4": "5 N at 2.49 to 2.97 Å and 1 O at 2.81 Å [SrN₅O octahedron, uneven bonds, angles 75 to 102°]", "Ga": "3 N (1 at 1.87, 1 at 1.89 and 1 at 1.91 Å) [GaN₃ trigonal plane]", "O": "7 Sr (6 at 2.58 to 2.96 and 1 at 3.34 Å)", "N1": "1 Ga at 1.89 Å and 6 Sr (5 at 2.55 to 2.82 and 1 at 3.24 Å)", "N2": "1 Ga at 1.91 Å and 6 Sr at 2.49 to 2.97 Å", "N3": "1 Ga at 1.87 Å and 5 Sr at 2.49 to 2.67 Å"}, "lowest_mixture_of_other_formulas": [{"formula": "Sr3GaN3", "space_group": "P6_3/m", "share_of_atoms": 0.778, "formation_energy_eV_per_atom": -0.805, "structure_is_from": "the Materials Project"}, {"formula": "SrO", "space_group": "Fm-3m", "share_of_atoms": 0.222, "formation_energy_eV_per_atom": -2.976, "structure_is_from": "the Materials Project"}], "energy_above_that_mixture_meV_per_atom": 65}, "measured": ["Measured at 150 K: a = 7.400 Å, b = 24.338 Å and c = 7.404 Å (Mallinson et al., Inorganic Chemistry, 2005; COD 4331775). The relaxed volume is 4.4% smaller. In the measured cell, the relaxed fractional coordinates put the farthest atom 0.36 Å from its measured place. One Sr atom's 2 nearest O in the measured crystal lie at a mean of 2.80 Å, and in the relaxed one the same atoms lie at a mean of 2.63 Å. One Sr atom's nearest Ga in the measured crystal lies at 3.12 Å, and in the relaxed one those two lie 3.24 Å apart. Either the calculation or the measurement may be at fault, since published coordinates are often much less sure than the cell.", "Measured: density 4.764 g/cm³ (orthorhombic, single crystal, 150 K, calculated from X-ray cell).", "Measured: volume 18.52 Å³/atom (150 K, diffraction)."], "notes_on_the_results": {"notes": ["DFT reaches this structure both by itself and after a learned potential has taken the relaxation's first steps. No distortion of lower symmetry was looked for, except any that an order of spins or orbitals brings, so the crystal may be unstable against one.", "Through their 3 O and 3 N, Sr1 and Sr3 each share faces with 3 Sr, edges with 6 Sr and 1 Ga, and corners with 12 Sr (Sr–O/N–Sr 109 to 150°) and 1 Ga. Through its 6 N, Sr2 shares edges with 8 Sr and 2 Ga, and corners with 10 Sr (Sr–N–Sr 109 to 180°) and 2 Ga. Through its 1 O and 5 N, Sr4 shares faces with 4 Sr, edges with 4 Sr, and corners with 10 Sr (Sr–O/N–Sr 132 to 150°) and 5 Ga. Through its 3 N, Ga shares edges with 4 Sr, and corners with 9 Sr.", "The formation energy is relative to fcc Sr (ferromagnetic in r²SCAN, unlike the real metal; the moments lower that metal by about 8 meV per Sr atom), α-Ga, O₂ molecules and N₂ molecules.", "The relaxed crystal is itself among the listed phases, one from the Materials Project, and the Materials Project or the COD lists a sample in its space group.", "No moments survive from a start with parallel spins.", "The band gap is direct, at Γ."]}, "run_times": {"relaxation_and_ground_state": ["The learned potential PET-MAD, first guess at the structure, which DFT may not use (72 atoms): 31 s on 4 vCPUs (AMD EPYC).", "r²SCAN single point, 3 runs (72 atoms): from 21 s (9 k-points, spin-polarised) to 37 s (32 k-points) on 16 vCPUs (AMD EPYC), summing to 80 s.", "r²SCAN relaxation, 2 runs (72 atoms, 9 k-points): 20 s (6 steps) and 25 s (5 steps) on 16 vCPUs (AMD EPYC).", "r²SCAN single point with band energies, 3 runs (72 atoms, 12 k-points): from 23 s (bands at 6 k-points) to 71 s (bands at 48 k-points) on 16 vCPUs (AMD EPYC), summing to 2.0 min.", "Together these used 68 vCPU-minutes."]}}